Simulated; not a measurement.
{"formula": "Y3ZnN", "space_group": "Pnma", "property": "Bader charges", "method": {"name": "r²SCAN, with Bader's analysis of the density", "program": "our DFT code", "known_error": "In our tests on over 100 crystals, our DFT code's and VASP's mean charges of an element differed by 0.01 e in the median, and by about 0.3 e at most, in perchlorates, where our DFT code's match a calculation with all the electrons."}, "notes": ["A Bader charge is not an oxidation state: in a salt it's usually smaller, and in an alloy it also counts how the atoms share the space.", "Our own script averages the atoms' charges, and gives any maximum of the density on a bond between two like atoms of a non-metal or metalloid to those atoms.", "Electrons between the atoms, as in an electride, count as an atom's unless the density has a maximum there."], "caution": "The crystal's structure or ground state is in some doubt; see the notes after the results.", "structure": {"cell": {"a": 6.754, "b": 9.478, "c": 6.641}, "sites": [["Y", "4c", 0.0068, 0.25, 0.0819], ["Y", "8d", 0.2365, 0.041, 0.7358], ["Zn", "4c", 0.4854, 0.25, 0.9876], ["N", "4a", 0, 0, 0]], "relaxed_in": "r²SCAN", "starting_structure": "a calculated one from the Alexandria database"}, "values": {"mean_charges_e": {"Y": 1.51, "Zn": -2.46, "N": -2.07}, "mean_basin_volumes_Å3": {"Y": 17.5, "Zn": 37.6, "N": 16.1}}, "ground_state": {"method": "r²SCAN", "program": "our DFT code", "energy_above_hull_meV_per_atom": 0, "magnetic_order": "none"}, "notes_on_the_results": {"notes": ["The remaining notes are on the crystal's structure and ground state.", "The ground state's bands, in r²SCAN, touch or overlap only slightly, and that functional can close a real gap."]}, "run_times": {"this_property": ["Our DFT code, r²SCAN single point with Bader charges (20 atoms, 216 k-points): 16 s on 16 vCPUs (AMD EPYC)."]}}